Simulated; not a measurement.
{"formula": "CaVF6", "space_group": "P-1", "property": "a calculation that gave no result", "of": {"calculation": "the phonons' Boltzmann equation", "settings": {"functional": "r2SCAN+U", "temperature": 300, "grain": 100}}, "method": {"name": "the phonons' Boltzmann equation, for the crystal as relaxed in r²SCAN+U (U = 1 eV on V)", "program": "dft"}, "notes": ["The remaining notes are on the crystal's structure and ground state.", "The crystal's structure is within 0.1 Å of space group R-3.", "In our tests on five chlorides and bromides, the gap in r²SCAN with a U was up to 1.5 eV too narrow. We have tested no fluoride, whose gap may be several eV too narrow.", "r²SCAN+U can choose the wrong magnetic order, or give one to a crystal that really has none.", "A U can give moments to a compound with one d electron that really has none, as it does the metal SrVO₃, and VO₂, whose ions really pair.", "With a U, an order of the d orbitals can distort a crystal far more than it really does."], "caution": "Some of these results are doubtful; see the notes after them.", "structure": {"cell": {"a": 5.362, "b": 5.362, "c": 5.699, "alpha": 62.45, "beta": 62.12, "gamma": 60.53}, "sites": [["Ca", "1a", 0, 0, 0], ["V", "1h", 0.5, 0.5, 0.5], ["F", "2i", 0.1621, 0.7211, 0.7267], ["F", "2i", 0.2832, 0.6158, 0.2721], ["F", "2i", 0.3909, 0.167, 0.7203]], "relaxed_in": "r²SCAN+U (U = 1 eV on V)", "starting_structure": "a calculated one from the Open Quantum Materials Database"}, "ground_state": {"method": "r²SCAN+U", "program": "dft", "energy_above_hull_meV_per_atom": 0, "magnetic_order": "ferromagnetic", "kind_of_order_is_decided_in_this_method": false}, "notes_on_the_results": {"notes": ["Those differ slightly, which adds to the error of any difference between the runs, and can by itself fail a check.", "The conductivity isn't settled, since the fitted force constants miss the cubic forces by 32.1%, where the limit is 25%. That is a failure of the fit, which in a magnet or a metal can come of the electrons changing their state as the atoms move.", "The remaining notes are on the crystal's structure and ground state.", "The crystal's relaxation moved far from the starting structure.", "The crystal's relaxation began in space group Fm-3m with 8 atoms in the primitive cell, and didn't keep that symmetry.", "The magnetic order is undecided, since the lowest states are too close to rank with confidence.", "The gap depends on the order: in r²SCAN+U and on the same k-points, another state, with opposed spins and no net moment, has a gap that is 0.07 eV wider."]}, "run_times": {"this_calculation": ["Drawing of randomly displaced supercells: 1 s on 4 vCPUs (AMD EPYC).", "r²SCAN+U single point, 174 runs (spin-polarised): from 15 s (24 atoms, 18 k-points) to 3.5 min (40 atoms, 12 k-points) on 16 vCPUs, summing to 2.6 h.", "r²SCAN+U single point, 8 runs (spin-polarised): from 2.8 min (24 atoms, 18 k-points) to 9.8 min (40 atoms, 12 k-points) on 16 vCPUs (AMD EPYC), summing to 48 min.", "PBEsol+U single point, 4 runs (8 atoms, spin-polarised): from 8 s (48 k-points, light settings) to 16 s (100 k-points) on 4 vCPUs (AMD EPYC), summing to 42 s.", "PBEsol+U search for the lowest filling of the orbitals, 2 runs (8 atoms, 3×3×3 k-mesh, spin-polarised, light settings): 7 to 29 s each on 4 vCPUs (AMD EPYC).", "PBEsol+U relaxation, 3 runs (8 atoms, spin-polarised): from 6 s (4×4×4 k-mesh, 2 steps) to 24 s (100 k-points, 14 steps) on 16 vCPUs (AMD EPYC), summing to 46 s.", "PBEsol+U single point with band energies, 3 runs (8 atoms, 7×7×7 k-mesh, spin-polarised): from 13 s (bands at 15 k-points) to 15 s (bands at 247 k-points) on 16 vCPUs (AMD EPYC), summing to 42 s.", "PBEsol+U DFPT permittivity and Born charges with their ground state (8 atoms, 210 k-points, further k-points of its own for the field's response, spin-polarised): 84 s on 16 vCPUs (AMD EPYC).", "phono3py, harmonic phonons, after a fit of force constants to given forces (8 atoms, 1,331 q-points): 87 s on 16 vCPUs (AMD EPYC).", "Together these used 55 vCPU-hours."]}}